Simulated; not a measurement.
{"formula": "Rb3Li2MgF9", "space_group": "P-3m1", "property": "relaxed structure and formation energy", "method": {"name": "r²SCAN", "program": "dft", "known_error": "On oxides and halides in our tests, it missed measured formation enthalpies by 0.07 eV per atom and volumes by 1% on average. Its competing phases and elements may have used any of our builds. Put on one zero, their energies agreed within 0.13 meV per atom in nine of ten, but about one magnetic run in fifty ended in another state."}, "notes": ["A learned potential took the relaxation's first steps, and DFT finished it. No distortion of lower symmetry was looked for, except any that an order of spins or orbitals brings, so the crystal may be unstable against one.", "The hull is built from a list of measured and predicted phases of these elements, in the same method. Most of those were relaxed by a learned potential and then loosely by DFT, which in a few left the potential's cell as it was.", "The states at the Fermi level are averaged over about 0.1 eV.", "A label such as Rb1 counts that element's sites, in the structure's order.", "The formation energy is relative to bcc Rb, bcc Li, hcp Mg and F₂ molecules.", "Our list of phases has no other structure of this formula, so none was compared.", "r²SCAN can give a metal moments that are too large, or that the real one lacks, and can choose the wrong order."], "caution": "Some of these results are doubtful; see the notes after them.", "values": {"formation_energy_eV_per_atom": -2.762, "energy_above_hull_meV_per_atom": 79, "cohesive_energy_eV_per_atom": 3.76, "band_gap_eV": 0.0, "states_at_fermi_level_per_eV_per_atom": 0.66, "unenhanced_sommerfeld_coefficient_mJ_per_K2_per_mol_of_atoms": 1.56, "density_g_per_cm3": 3.75, "volume_Å3_per_atom": 13.76, "magnetic_order": "ferromagnetic", "kind_of_order_is_decided_in_this_method": true, "net_moment_μB_per_formula_unit": 2.0, "dimensions_of_bonding": 3, "is_polar": false, "nearest_neighbours_Å": {"Li–F": 1.95, "Mg–F": 1.99, "Rb–F": 2.85}, "neighbours": {"Rb1": "12 F (6 at 2.85 and 6 at 2.98 Å) [RbF₁₂ cuboctahedron]", "Rb2": "12 F (6 at 2.85, 3 at 2.91 and 3 at 2.95 Å) [RbF₁₂ cuboctahedron]", "Li": "6 F (3 at 1.95 and 3 at 2.23 Å) [LiF₆ octahedron, uneven bonds, angles 79 to 96°]", "Mg": "6 F at 1.99 Å [MgF₆ octahedron]", "F1": "2 Li at 2.23 Å (180° apart) and 4 Rb (2 at 2.85 and 2 at 2.91 Å)", "F2": "1 Li at 1.95 Å, 1 Mg at 1.99 Å and 4 Rb (2 at 2.85, 1 at 2.95 and 1 at 2.98 Å)"}, "shortest_distances_of_other_pairs_Å": {"Rb–Li": 3.41, "Rb–Mg": 3.53, "Li–Mg": 3.94}, "lowest_mixture_of_other_formulas": [{"formula": "RbF2", "space_group": "I4/mmm", "share_of_atoms": 0.4, "formation_energy_eV_per_atom": -2.038, "structure_is_from": "Alexandria"}, {"formula": "RbMgF3", "space_group": "Pm-3m", "share_of_atoms": 0.333, "formation_energy_eV_per_atom": -3.541, "structure_is_from": "the Materials Project"}, {"formula": "LiF", "space_group": "Fm-3m", "share_of_atoms": 0.267, "formation_energy_eV_per_atom": -3.171, "structure_is_from": "the Materials Project"}], "energy_above_that_mixture_meV_per_atom": 79}, "structure": {"cell": {"a": 5.702, "c": 7.329}, "sites": [["Rb", "1a", 0, 0, 0], ["Rb", "2d", "1/3", "2/3", 0.3272], ["Li", "2d", "1/3", "2/3", 0.7946], ["Mg", "1b", 0, 0, 0.5], ["F", "3e", 0.5, 0, 0], ["F", "6i", 0.1635, 0.8365, 0.6584]], "relaxed_in": "r²SCAN", "before_relaxation": {"source": "a calculated one from the Alexandria database", "space_group": "P-3m1", "cell": {"a": 5.863, "c": 7.309}, "sites": [["Rb", "1a", 0, 0, 0], ["Rb", "2d", "1/3", "2/3", 0.3258], ["Li", "2d", "1/3", "2/3", 0.8183], ["Mg", "1b", 0, 0, 0.5], ["F", "3e", 0.5, 0, 0], ["F", "6i", 0.1624, 0.8376, 0.6593]]}}, "notes_on_the_results": {"notes": ["Through its 6 F, Li shares corners with 3 Li (Li–F–Li 180°) and 3 Mg. Through its 6 F, Mg shares corners with 6 Li. That count leaves out Rb.", "Its Fermi level lies about 0.3 eV below a gap of about 8.6 eV, with 2 holes between them for every 15 atoms. The crystal's carriers and moments are those of holes in its anions' p bands. A functional without exact exchange spreads such holes too far, and so can a hybrid on the same symmetric structure. A real crystal would probably trap them, on single anions or in bonds between two, and not be a magnetic metal."]}, "run_times": {"relaxation_and_ground_state": ["The learned potential PET-MAD, first guess at the structure, which DFT may not use (15 atoms): 10 s on 4 vCPUs (AMD EPYC).", "r²SCAN single point, 3 runs (15 atoms): from 8 s (144 k-points, light settings) to 19 s (4×4×4 k-mesh, spin-polarised) on 4 vCPUs (Intel Xeon), summing to 39 s.", "r²SCAN single point, 10 runs (spin-polarised): from 5 s (15 atoms, 144 k-points, light settings) to 38 s (30 atoms, 72 k-points, light settings) on 16 vCPUs, summing to 3.0 min.", "r²SCAN relaxation, 2 runs (243 k-points, spin-polarised): 21 s (15 atoms, 7 steps) and 47 s (30 atoms, 5 steps) on 16 vCPUs (Intel Xeon).", "r²SCAN single point with band energies, 2 runs (15 atoms, 486 k-points, spin-polarised): 12 s (bands at 14 k-points) and 24 s (bands at 131 k-points) on 16 vCPUs (Intel Xeon).", "Together these used 80 vCPU-minutes."]}}